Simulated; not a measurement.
{"formula": "MgAlB14", "space_group": "Imma", "property": "lattice thermal conductivity", "of": {"temperature_K": 300}, "method": {"name": "the phonons' Boltzmann equation with three-phonon, four-phonon and isotope scattering but none by electrons, and wave-like tunnelling between branches, on forces from r²SCAN", "program": "The DFT code, phono3py 4.13 and FourPhonon 1.3, with our own scripts for the force constants", "known_error": "In our test on six metals, against the lattice's part in published calculations that have the electrons' scattering, three came within 15% and three were about 2 to 4 times too high, and four carbides and nitrides that we checked for their high values were 4 to 9 times too high."}, "notes": ["The conductivity is a mean over directions, for the perfect lattice as it is at 0 K, whether or not that survives to this temperature.", "The force constants were fitted to the forces in 46 randomly displaced supercells, without the long-range forces of Born charges, which need a gap.", "In r²SCAN the crystal has no gap, or one of under 0.1 eV. Heat that electrons carry, which is most of a good metal's, is left out, and so is their scattering of phonons. In our test, InAs, InSb and black phosphorus, whose calculated gaps are under 0.1 eV, came within 13% of their measured conductivities. Cu, TiC and θ-TaN came within 15% of the lattice's part in published calculations that have that scattering, but W was 4 times as high. Al was about 2 to 3.5 times as high as published even without it. TiN, HfN, TaC and NbC, which were checked for their high values, were 4 to 9 times as high as published lattice parts.", "The strongest bonds set the cubic forces' share, which says little of a loosely held atom.", "The carriers' medians are weighted by the heat that each mode carries, and that of the free path needn't be the product of the other two. These medians follow whichever modes still carry the heat, so more scattering can raise them.", "The carriers' speed along a direction is only its part that way, and the figures that name no direction are of the mean.", "Branches are counted from the lowest at each wavevector.", "The phonons' mesh has 150 wavevectors, and a listed mode's share of the heat is that of all its equivalent wavevectors together. The modes nearest Γ also stand for the longer waves that the mesh misses, so their shares, and those of the lowest frequencies, depend on the mesh.", "Tunnelling between branches is in the conductivity, and is left out of the shares of the heat and of the medians.", "The crystal is taken as perfectly ordered, and any mixing of its elements on one kind of site, as in a solid solution, would usually lower the conductivity, and greatly if their masses differ widely.", "The heat capacity and the diffusivity too are the vibrations' alone.", "The supercells' electrons are smeared by 0.2 eV, which weakens any anomaly that comes from the Fermi surface.", "Wavevectors q are in the reciprocal axes of the conventional cell."], "structure": {"cell": {"a": 5.9, "b": 10.323, "c": 8.099}, "sites": [["Mg", "4e", 0, 0.25, 0.6519], ["Al", "4c", 0.25, 0.25, 0.25], ["B", "8h", 0, 0.0877, 0.1711], ["B", "8h", 0, 0.1491, 0.3827], ["B", "8h", 0, 0.1669, 0.9679], ["B", "16j", 0.1604, 0.0631, 0.8364], ["B", "16j", 0.2461, 0.0808, 0.0465]], "relaxed_in": "r²SCAN", "starting_structure": "a calculated one from the Alexandria database"}, "values": {"conductivity_W_per_m_K": 12, "conductivity_by_axis_W_per_m_K": {"a": 16, "b": 7.7, "c": 12}, "isotopically_pure_conductivity_W_per_m_K": 13, "conductivity_in_100_nm_grains_W_per_m_K": 7.8, "conductivity_by_axis_within_one_100_nm_grain_W_per_m_K": {"a": 10, "b": 5.8, "c": 7.4}, "frequency_below_which_heat_is_carried_in_100_nm_grains_cm-1": {"50%": 211, "90%": 462}, "percent_of_heat_by_the_lowest_three_branches_in_100_nm_grains": 30, "lattice_thermal_diffusivity_mm2_per_s": 4.3, "isochoric_heat_capacity_MJ_per_m3_K": 2.74, "heat_carriers": {"median_free_path_nm": 29, "median_speed_km_per_s": 6.7, "median_lifetime_ps": 4.8, "percent_of_heat_capacity_that_carries_half_the_heat": 0.73}, "heat_carriers_along_the_best_direction": {"median_speed_km_per_s": 5.7, "median_lifetime_ps": 4.8, "percent_of_heat_capacity_that_carries_half_the_heat": 0.34}, "heat_carriers_along_the_worst_direction": {"median_speed_km_per_s": 3.9, "median_lifetime_ps": 4.4, "percent_of_heat_capacity_that_carries_half_the_heat": 0.52}, "frequency_below_which_heat_is_carried_cm-1": {"50%": 144, "90%": 425}, "percent_of_heat_by_frequency_cm-1": {"0 to 200": 60, "200 to 300": 18, "300 to 400": 9, "400 to 500": 7, "500 to 600": 3, "over 600": 3}, "percent_of_heat_by_branch": {"1": 3, "2": 18, "3": 18, "4": 13, "5": 3, "6": 2, "7 to 96": 42}, "modes_that_carry_the_most_heat": [{"branch": 3, "at": "q = (1/5, 0, 0)", "equivalent_wavevectors": 2, "frequency_cm-1": 103, "speed_km_per_s": 8.2, "lifetime_ps": 40, "percent_of_heat": 11.2}, {"branch": 4, "at": "q = (0, 0, 1/5)", "equivalent_wavevectors": 2, "frequency_cm-1": 106, "speed_km_per_s": 12, "lifetime_ps": 27, "percent_of_heat": 10.3}, {"branch": 2, "at": "q = (0, 1/3, 1/5)", "equivalent_wavevectors": 4, "frequency_cm-1": 112, "speed_km_per_s": 7.2, "lifetime_ps": 16, "percent_of_heat": 5.2}, {"branch": 3, "at": "q = (1/5, 0, 1/5)", "equivalent_wavevectors": 4, "frequency_cm-1": 120, "speed_km_per_s": 7.0, "lifetime_ps": 13, "percent_of_heat": 4.0}, {"branch": 2, "at": "q = (1/5, 1/3, 0)", "equivalent_wavevectors": 4, "frequency_cm-1": 127, "speed_km_per_s": 6.9, "lifetime_ps": 11, "percent_of_heat": 3.5}, {"branch": 2, "at": "q = (1/5, 1/3, 1/5)", "equivalent_wavevectors": 8, "frequency_cm-1": 138, "speed_km_per_s": 5.5, "lifetime_ps": 7.6, "percent_of_heat": 2.8}, {"branch": 4, "at": "q = (1/5, 0, 0)", "equivalent_wavevectors": 2, "frequency_cm-1": 154, "speed_km_per_s": 9.0, "lifetime_ps": 6.6, "percent_of_heat": 2.2}, {"branch": 8, "at": "q = (1/5, 0, 1/5)", "equivalent_wavevectors": 4, "frequency_cm-1": 202, "speed_km_per_s": 8.8, "lifetime_ps": 4.7, "percent_of_heat": 2.2}], "heat_capacity_weighted_anharmonic_linewidth_percent_of_frequency": 0.75, "cubic_forces_at_classical_thermal_displacements_percent_of_harmonic": 13, "four_phonon_percent_of_heat_carrying_phonons_scattering": 10, "tunnelling_percent_of_conductivity": 6}, "ground_state": {"method": "r²SCAN", "program": "dft", "energy_above_hull_meV_per_atom": 28, "magnetic_order": "none"}, "notes_on_the_results": {"notes": ["The conductivity would be 20% higher without four-phonon scattering, and 2% lower in the relaxation-time approximation.", "Our own correction for the longest sound waves, which phono3py's mesh samples poorly, gives 18% of the conductivity.", "The grains' walls are taken to scatter every phonon. The conductivity in grains includes 0.70 W/(m K) of tunnelling, which was calculated again with the walls' scattering added to the modes' widths. The values by axis within one grain include tunnelling.", "Tunnelling isn't calculated again for the mean values without four-phonon scattering and with one isotope of each element, but is held at 0.69 W/(m K).", "By the fitted force constants, the lowest optical mode at Γ is 74 cm⁻¹, moving the atoms mostly along a, with 86% of its kinetic energy on Mg; and the lowest mode of the waves that double the cell, at q = (0, 1/2, 1/2), is 74 cm⁻¹, moving the atoms mostly along a, with 100% of its kinetic energy on Mg. A mode can be low because its atoms are heavy, so these shares needn't show which atom is held most loosely.", "A separate calculation of its harmonic spectrum, by frozen waves, found no imaginary mode at its own wavevectors.", "The remaining notes are on the crystal's structure and ground state.", "The ground state's Fermi level lies about 1.4 eV above a gap of about 1.0 eV, with 2 electrons between them for every 32 atoms."]}, "run_times": {"this_property": ["Drawing of randomly displaced supercells: 4 s on 4 vCPUs (AMD EPYC).", "r²SCAN single point, 50 runs: from 17 s (96 atoms, 3×3×3 k-mesh) to 99 s (160 atoms, 48 k-points) on 16 vCPUs (AMD EPYC), summing to 31 min.", "phono3py and FourPhonon, phonon Boltzmann transport with three-phonon scattering and randomly sampled four-phonon processes, after a fit of force constants to given forces (32 atoms, 150 three-phonon q-points): 11 min on 16 vCPUs (AMD EPYC).", "Together these used 11 vCPU-hours."]}}